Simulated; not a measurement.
{"formula": "GaN", "space_group": "P6_3mc", "property": "relaxed structure and ground state", "method": {"name": "vdW-DF2", "program": "VASP 6.6.1", "in_general": "The crystal is relaxed with density functional theory in VASP, a plane-wave PAW code, using vdW-DF2, a nonlocal van der Waals functional, with spin. DFT starts from a learned potential's guess (PET-MAD or PET-OMat) where that lies near the starting structure, and from the starting structure too where the guess goes far. A few collinear magnetic orders are tried wherever a moment survives, and the relaxation keeps the starting symmetry unless such an order lowers it. All this is at 0 K, for perfectly ordered crystals, without zero-point energy, spin–orbit coupling or a Hubbard U. VASP gives the energies, forces and stresses, and our own optimiser moves the atoms and the cell, with the stress corrected for the finite cutoff."}, "structure": {"cell": {"a": 3.279, "c": 5.359}, "sites": [["Ga", "2b", "1/3", "2/3", 0], ["N", "2b", "1/3", "2/3", 0.376]], "relaxed_in": "vdW-DF2", "starting_structure": "a calculated one from the Materials Project", "before_relaxation": {"space_group": "P6_3mc", "cell": {"a": 3.189, "c": 5.192}, "sites": [["Ga", "2b", "1/3", "2/3", 0], ["N", "2b", "1/3", "2/3", 0.3768]]}}, "values": {"volume_Å3_per_atom": 12.47, "density_g_per_cm3": 5.57, "formation_energy_eV_per_atom": -0.352, "band_gap_eV": 1.29, "least_direct_gap_eV": 1.29, "magnetic_order": "none"}, "notes_on_the_results": {"notes": ["Relaxed GaN: space group P6_3mc, 4 atoms in the primitive cell, 12.47 Å³ per atom, 5.57 g/cm³", "Neighbours: Ga has 4 N at 2.01 Å [GaN₄ tetrahedron]. N has 4 Ga at 2.01 Å. The shortest Ga–Ga distance is 3.28 Å.", "Formation energy: −0.352 eV per atom, from α-Ga (space group Cmce) and N₂ molecules.", "Magnetism: no moments survive from a start with parallel spins.", "Band gap (vdW-DF2): 1.29 eV, direct, at Γ."]}, "run_times": {"this_calculation": ["VASP, vdW-DF2 single point, 2 runs (4 atoms): 39 s (486 k-points) and 80 s (144 k-points, spin-polarised, light settings) on 16 vCPUs.", "The learned potential PET-OMat, finite-difference Hessian to precondition DFT's relaxation (4 atoms): 7 s on 4 vCPUs (Intel Xeon).", "VASP, vdW-DF2 relaxation (4 atoms, 144 k-points, 3 steps): 64 s on 16 vCPUs (Intel Xeon).", "VASP, vdW-DF2 single point with band energies (4 atoms, 245 k-points, bands at 128 k-points): 24 s on 16 vCPUs (AMD EPYC).", "Together these used 56 vCPU-minutes."]}}